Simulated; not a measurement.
{"formula": "Dy2OS2", "space_group": "Pnma", "property": "elastic stiffness", "method": {"name": "r²SCAN, from the stresses under strains of about 1% with the atoms relaxed, at 0 K", "program": "our DFT code", "known_error": "In our tests of r²SCAN on semiconductors and insulators without moments, the bulk modulus was typically 6% from the measured one (167 crystals), and the shear modulus 4%, mostly too high (57)."}, "notes": ["The constants are the independent ones, in Voigt's notation, with x along a and y in the plane of a and b.", "The first three moduli are a polycrystal's, as Hill's means of Reuss's and Voigt's bounds, and they give the sound speeds and the Debye temperature. The hydrostatic bulk modulus is a single crystal's, in the limit of zero pressure. The minimum conductivity is Cahill's estimate of what vibrations alone would carry in the same solid fully disordered, at high temperature, and isn't the crystal's.", "An elastically stable crystal can still have unstable vibrations.", "With 4f held in the core, any softening from those electrons' order or their response to a strain is left out. In our tests on 19 such crystals of trivalent lanthanides, eight of them elements, the bulk modulus was typically 4% from the measured one.", "The remaining notes are on the crystal's structure and ground state.", "Dy is calculated as trivalent, with its 4f electrons held in the core, so their moment and levels are left out. Its PAW file is pslibrary's, regenerated with an added f projector that was set by agreement with VASP.", "The gap in r²SCAN is usually too narrow, but the 4f levels that are left out, above all Pr's and Tb's, can really lie inside a wide gap, and make the real one narrower still."], "values": {"bulk_modulus_GPa": 86.6, "shear_modulus_GPa": 40.2, "young_modulus_GPa": 104, "poisson_ratio": 0.3, "elastically_stable": true, "elastic_constants_GPa": {"C11": 126, "C12": 43.7, "C13": 55.4, "C22": 179, "C23": 55.6, "C33": 177, "C44": 31.4, "C55": 40.6, "C66": 28.2}, "density_g_per_cm3": 6.78, "hydrostatic_bulk_modulus_GPa": 85.3, "bulk_modulus_bounds_GPa": [85.3, 88.0], "shear_modulus_bounds_GPa": [38.5, 41.9], "universal_anisotropy_index": 0.47, "bulk_over_shear_modulus": 2.16, "young_moduli_along_x_y_z_GPa": [104, 155, 145], "linear_compressibilities_along_x_y_z_per_TPa": [5.51, 3.35, 2.87], "longitudinal_sound_speed_km_per_s": 4.55, "transverse_sound_speed_km_per_s": 2.43, "mean_sound_speed_km_per_s": 2.72, "debye_temperature_K": 299, "minimum_lattice_thermal_conductivity_W_per_m_K": 0.71}, "structure": {"cell": {"a": 15.536, "b": 3.796, "c": 6.727}, "sites": [["Dy", "4c", 0.0408, 0.25, 0.2054], ["Dy", "4c", 0.1645, 0.25, 0.7557], ["O", "4c", 0.0307, 0.25, 0.8689], ["S", "4c", 0.3187, 0.25, 0.5454], ["S", "4c", 0.4004, 0.25, 0.0133]], "relaxed_in": "r²SCAN", "starting_structure": "a measured one from the Crystallography Open Database"}, "ground_state": {"method": "r²SCAN", "program": "our DFT code", "energy_above_hull_meV_per_atom": 12, "magnetic_order_without_4f_moments": "none"}, "run_times": {"this_property": ["Our DFT code, r²SCAN relaxation in a fixed cell for the elastic constants, 7 runs (20 atoms, 48 k-points): from 15 s (4 steps) to 24 s (5 steps) on 16 vCPUs (AMD EPYC), summing to 2.4 min."]}}